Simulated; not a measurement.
{"formula": "K4YNp3O12", "space_group": "C2/m", "property": "orbital make-up of the electronic states", "method": {"name": "r²SCAN+U (U = 1 eV on Np), with Löwdin's projections of the states", "program": "dft", "known_error": "We haven't tested it with a U on an f shell, and without a U another choice of orbitals often changes a share by 10 to 60% of itself, and typically moves a centre by 0.1 eV, or by 0.3 for an early metal's d and 0.7 for a metal's p."}, "notes": ["The DFT code projects the states on free atoms' orbitals, made orthogonal by Löwdin's method, and our own script averages over energy, so counts and shares are approximate.", "A shell's centre is the mean energy of the middle 80% of its filled states, over all its element's atoms, and its marks are the means around their 10% and 90% points. Its count includes its share of the bonds, so a formally empty shell has one too.", "What a shell has below the lowest energy that is counted, as in the 2s bands of N, O and F, is left out, so its count can be short.", "Energies are from the valence-band top, and states are counted down to −12 eV, or −17 for K 3p. A shell may have gaps between its marks, so its centre is a mean and needn't be a level. Weight in a distant band can pull a mark far out, and the centre too.", "The U lowers the filled states of the shell that it acts on and raises the empty ones, so these figures depend on its size.", "In reality the 5f states of Np are much changed by spin–orbit coupling and by correlation, which are left out, so their figures are only a rough guide.", "The shares of the highest filled and the lowest empty state are means over any states that are degenerate with them. Those within 0.3 eV can differ, since a flatter band nearby can outweigh that state.", "The rest of the states lies in shells that aren't named, such as most elements' outer s, or in no orbital, as between the atoms. Most metals' empty p shells aren't projected on, so their neighbours' counts and shares take in part of that weight.", "The d shells of Y and Np are wide enough to take in part of the neighbours' states, so their weight in the filled states can be too high.", "The remaining notes are on the crystal's structure and ground state.", "The ground state's moments on neptunium are the spins alone, without the orbital moments that spin–orbit coupling brings. The real moments on neptunium, and their order, may be quite different, or they may vanish.", "With spin–orbit coupling a gap in r²SCAN+U is usually too narrow, so it needn't be nearer the real one than the gap without.", "r²SCAN+U can choose the wrong magnetic order, or give one to a crystal that really has none.", "With a U, an order of the f orbitals can distort a crystal far more than it really does."], "caution": "The crystal's structure or ground state is in some doubt; see the notes after the results.", "structure": {"cell": {"a": 12.047, "b": 8.551, "c": 8.523, "beta": 134.83}, "sites": [["K", "4e", 0.25, 0.25, 0], ["K", "4f", 0.25, 0.25, 0.5], ["Y", "2a", 0, 0, 0], ["Np", "2b", 0, 0.5, 0], ["Np", "2c", 0, 0, 0.5], ["Np", "2d", 0, 0.5, 0.5], ["O", "4g", 0, 0.2647, 0], ["O", "4h", 0, 0.2611, 0.5], ["O", "4i", 0.0001, 0, 0.7331], ["O", "4i", 0.2586, 0, 0.7623], ["O", "4i", 0.2645, 0, 0.2633], ["O", "4i", 0.4975, 0, 0.7488]], "relaxed_in": "r²SCAN+U (U = 1 eV on Np)", "starting_structure": "a calculated one from the Alexandria database"}, "values": {"filled_shells": {"K 3p": {"electrons_per_atom": 6.0, "centre_eV": -12.74, "lower_mark_eV": -12.8, "upper_mark_eV": -12.7}, "Y 4d": {"electrons_per_atom": 1.1, "centre_eV": -3.42, "lower_mark_eV": -4.6, "upper_mark_eV": -1.9}, "Np 6d": {"electrons_per_atom": 1.6, "centre_eV": -3.88, "lower_mark_eV": -4.7, "upper_mark_eV": -2.8}, "Np 5f": {"electrons_per_atom": 3.6, "centre_eV": -2.09, "lower_mark_eV": -3.5, "upper_mark_eV": -0.5}, "O 2p": {"electrons_per_atom": 4.7, "centre_eV": -2.85, "lower_mark_eV": -4.3, "upper_mark_eV": -1.4}}, "shares_within_0.3_eV_of_the_valence_band_top_percent": {"Np 5f": 77, "O 2p": 20, "Np 6d": 1, "the rest": 2}, "shares_within_0.3_eV_of_the_conduction_band_bottom_percent": {"Np 5f": 88, "O 2p": 8, "Np 6d": 1, "the rest": 2}, "shares_of_the_highest_filled_state_percent": {"Np 5f": 73, "O 2p": 24, "Np 6d": 1, "the rest": 2}, "shares_of_the_lowest_empty_state_percent": {"Np 5f": 96, "O 2p": 2, "the rest": 2}, "other_spins_edge_below_the_valence_band_top_eV": 1.07, "other_spins_edge_above_the_conduction_band_bottom_eV": 0.05, "top_and_bottom_have_opposite_spins": false}, "ground_state": {"method": "r²SCAN+U", "program": "dft", "energy_above_hull_meV_per_atom": 3, "magnetic_order": "ferrimagnetic", "kind_of_order_is_decided_in_this_method": false}, "notes_on_the_results": {"notes": ["The highest energy at which K 3p holds most of the states is −12.66 eV, and the next band begins 7.45 eV above that.", "The remaining notes are on the crystal's structure and ground state.", "The crystal's structure is within 0.1 Å of space group I4/mmm.", "The crystal's relaxation began in space group Im-3m with 20 atoms in the primitive cell, and didn't keep that symmetry.", "The magnetic order is undecided, since the lowest states are too close to rank with confidence.", "The electrons with a U may settle in several states, and this is the lowest that a search found in this cell."]}, "run_times": {"this_property": ["r²SCAN+U single point with density of states (20 atoms, 4×4×4 k-mesh, 9×9×9 k-mesh for the density of states, spin-polarised): 3.7 min on 16 vCPUs (Intel Xeon)."]}}